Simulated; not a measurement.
{"formula": "ZnSb", "space_group": "Pbca", "property": "relaxed structure and formation energy", "method": {"name": "r²SCAN+rVV10", "program": "dft"}, "notes": ["A learned potential took the relaxation's first steps, and DFT finished it. No distortion of lower symmetry was looked for, except any that an order of spins or orbitals brings, so the crystal may be unstable against one.", "The values with spin–orbit coupling rest on a further run, with no atom moved. All the others leave it out.", "The hull is built from a list of measured and predicted phases of these elements, in the same method. Most of those were relaxed by a learned potential and then loosely by DFT, which in a few left the potential's cell as it was.", "A crystal with this formula and space group has been made, but this one began from another, predicted structure, and needn't have the same arrangement of atoms.", "The formation energy is relative to hcp Zn and rhombohedral Sb.", "Its two gaps alone don't show whether spin–orbit coupling has inverted the bands."], "caution": "Some of these results are doubtful; see the notes after them.", "values": {"formation_energy_eV_per_atom": -0.051, "energy_above_hull_meV_per_atom": 0, "cohesive_energy_eV_per_atom": 2.29, "band_gap_eV": 0.24, "gap_is_direct": false, "least_direct_gap_eV": 0.36, "density_g_per_cm3": 6.17, "volume_Å3_per_atom": 25.18, "magnetic_order": "none", "formation_energy_with_spin_orbit_eV_per_atom": -0.05, "band_gap_with_spin_orbit_eV": 0.15, "least_direct_gap_with_spin_orbit_eV": 0.27, "dimensions_of_bonding": 3, "is_polar": false, "nearest_neighbours_Å": {"Zn–Zn": 2.6, "Zn–Sb": 2.62}, "neighbours": {"Zn": "1 Zn at 2.60 Å and 4 Sb at 2.62 to 2.84 Å", "Sb": "4 Zn at 2.62 to 2.84 Å and 1 Sb at 2.85 Å"}, "lowest_mixture_of_other_formulas": [{"formula": "ZnSb2", "space_group": "P2_1/c", "share_of_atoms": 0.75, "formation_energy_eV_per_atom": -0.056, "structure_is_by_analogy": true}, {"formula": "Zn", "share_of_atoms": 0.25}], "energy_above_that_mixture_meV_per_atom": -9}, "measured": ["Measured: band gap 0.56 eV.", "Measured: band gap 0.5 eV (orthorhombic, indirect).", "Measured: density 6.383 g/cm³.", "Measured: density 6.33 g/cm³ (orthorhombic, 298 K).", "Measured: density 6.41 g/cm³.", "Measured: formation enthalpy -3.6 kcal/mol (298 K).", "Measured: volume 24.41 Å³/atom (diffraction)."], "structure": {"cell": {"a": 6.41, "b": 8.239, "c": 7.627}, "sites": [["Zn", "8c", 0.0938, 0.1114, 0.0921], ["Sb", "8c", 0.1519, 0.1097, 0.432]], "relaxed_in": "r²SCAN+rVV10", "before_relaxation": {"source": "a calculated one from the Open Quantum Materials Database", "space_group": "Pbca", "cell": {"a": 6.491, "b": 8.378, "c": 7.75}, "sites": [["Zn", "8c", 0.0965, 0.1117, 0.0924], ["Sb", "8c", 0.1515, 0.1096, 0.4322]]}}, "notes_on_the_results": {"notes": ["With a gap as narrow as this crystal's, r²SCAN+rVV10 can put the wrong valley lowest, as it does in Ge.", "Another structure of this formula, one from OQMD in space group P2_1/c, lies 3 meV per atom above the crystal, which counts as a tie, and has nearly the same volume.", "Another structure of this formula, a measured one (COD 9008882) in space group Pbca too, lies 4 meV per atom below the crystal, which counts as a tie, and its volume is about 4% smaller.", "No moments survive from a start with parallel spins.", "The band gap is indirect, from a point near k = (0.44, 0, 0) to a point near k = (0.34, 0, 0). At their nearest, the two edges' k-points lie 0.11 Å⁻¹ apart. The least direct gap lies at a point near k = (0.35, 0, 0). Here k is in the reciprocal axes of the conventional cell.", "In r²SCAN+rVV10, a gap as narrow as this crystal's is often half the real one, or less."], "on_the_method": {"known_error": "On compounds with a large volume per atom in our tests, it missed measured formation enthalpies by 0.06 eV per atom and volumes by 1.7% on average. Its competing phases and elements may have used any of our builds. Put on one zero, their energies agreed within 0.13 meV per atom in nine of ten, but about one magnetic run in fifty ended in another state."}}, "run_times": {"relaxation_and_ground_state": ["The learned potential PET-MAD, first guess at the structure, which DFT may not use (16 atoms): 16 s on 4 vCPUs (AMD EPYC).", "r²SCAN+rVV10 single point, 2 runs (16 atoms): 13 s (36 k-points) and 23 s (24 k-points, spin-polarised) on 4 vCPUs (AMD EPYC).", "r²SCAN+rVV10 single point, 2 runs (16 atoms): 9 s (96 k-points) and 14 s (128 k-points) on 16 vCPUs (AMD EPYC).", "r²SCAN+rVV10 relaxation (16 atoms, 48 k-points, 6 steps): 12 s on 16 vCPUs (AMD EPYC).", "r²SCAN+rVV10 single point with band energies, 3 runs (16 atoms, 72 k-points): from 10 s (bands at 15 k-points) to 22 s (bands at 94 k-points) on 16 vCPUs (AMD EPYC), summing to 43 s.", "r²SCAN+rVV10+SOC single point with band energies, 2 runs (16 atoms, 36 k-points): 24 s (bands at 16 k-points) and 32 s (with a search for the band edges over many further k-points) on 16 vCPUs (AMD EPYC).", "Together these used 39 vCPU-minutes."]}}